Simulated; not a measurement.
{"formula": "Ba2P7Br", "space_group": "P2_1/m", "property": "surface energy and band edges", "of": {"face": "(1 0 0)", "termination": "Ba, with Br at 0.55 Å beneath it as cut"}, "method": {"name": "r²SCAN+rVV10 on a slab, with HSE06 for the band edges that are marked so", "program": "dft", "known_error": "In our tests on ten faces, ionisation energies were on average 0.4 eV off in HSE06 and 0.8 in r²SCAN, and up to 1.1 and 1.7 too low (MgO), and seven faces' affinities 0.3 and 0.4 eV off on average, and up to 0.9 and 1.2; the surface energy is untested."}, "notes": ["The cut breaks 9.8 Ba–P (3.36 to 3.50 Å) and 4.9 Ba–Br (3.33 Å) bonds per nm², for the two new faces together.", "The slab is bare and stoichiometric. A learned potential (PET-OMat) chose its cut and starting positions, from which r²SCAN+rVV10 relaxed it, with its middle held. A reconstruction may have been missed.", "The remaining notes are on the crystal's structure and ground state.", "The gap in r²SCAN+rVV10 is typically 20 to 30% too narrow, by our tests."], "structure": {"cell": {"a": 6.323, "b": 6.851, "c": 11.892, "beta": 95.88}, "sites": [["Ba", "2e", 0.0666, 0.25, 0.352], ["Ba", "2e", 0.2869, 0.25, 0.9543], ["P", "2e", 0.4921, 0.25, 0.551], ["P", "2e", 0.8313, 0.25, 0.5929], ["P", "2e", 0.8328, 0.25, 0.7767], ["P", "4f", 0.3588, 0.079, 0.687], ["P", "4f", 0.3735, 0.5045, 0.1961], ["Br", "2e", 0.8459, 0.25, 0.0853]], "relaxed_in": "r²SCAN+rVV10", "starting_structure": "a calculated one from the Materials Project", "slab": {"atoms": 60, "thickness_A": 18.9, "surface_cell": {"a": 6.85, "b": 11.89, "gamma": 90.0}}}, "values": {"surface_energy_J_per_m2": 0.54, "ionisation_energy_eV": 3.96, "electron_affinity_eV": 2.25, "ionisation_energy_hse06_eV": 4.2, "electron_affinity_hse06_eV": 2.02, "gap_at_face_eV": 1.71, "tensile_surface_stress_averaged_over_directions_N_per_m": -0.1, "outer_atoms_move_out_from_slab_middle_A": {"Ba": -0.48}}, "ground_state": {"method": "r²SCAN+rVV10", "program": "dft", "energy_above_hull_meV_per_atom": 0, "magnetic_order": "none"}, "notes_on_the_results": {"notes": ["Another cut of this face gives 0.5 J/m²."]}, "run_times": {"this_property": ["The learned potential PET-OMat, first guess at the structure, which DFT may not use (20 atoms): 11 s on 4 vCPUs (AMD EPYC).", "The learned potential PET-OMat, screening and relaxations of candidate slabs, 3 runs (at most 128 atoms): from 69 s (1 face) to 5.1 min (14 faces) on 16 vCPUs, summing to 7.6 min.", "r²SCAN+rVV10 relaxation in a fixed cell, 8 runs (cell with vacuum): from 12 s (20 atoms, 9 k-points, 5 steps) to 42 s (60 atoms, 6 k-points, 7 steps) on 16 vCPUs (AMD EPYC), summing to 3.2 min.", "r²SCAN+rVV10 single point, 4 runs (20 atoms): from 12 s (4 k-points, cell with vacuum) to 21 s (12 k-points, cell with vacuum) on 4 vCPUs (AMD EPYC), summing to 64 s.", "r²SCAN+rVV10 single point, 11 runs: from 5 s (20 atoms, 36 k-points) to 24 s (60 atoms, 8 k-points, cell with vacuum) on 16 vCPUs (AMD EPYC), summing to 2.9 min.", "r²SCAN+rVV10 single point with band energies, 4 runs (cell with vacuum): from 41 s (40 atoms, 12 k-points, bands at 16 k-points) to 51 s (60 atoms, 8 k-points, bands at 17 k-points) on 16 vCPUs, summing to 3.2 min.", "r²SCAN+rVV10 single point with band energies, 2 runs (20 atoms, bands at 1 k-point): 12 s (18 k-points) and 13 s (24 k-points) on 4 vCPUs (AMD EPYC).", "HSE06 single point with band energies (20 atoms, 24 k-points, bands at 3 k-points): 19 s on 32 vCPUs (Intel Xeon).", "HSE06 single point, 4 runs (4 k-points, cell with vacuum): from 13 s (20 atoms) to 57 s (40 atoms) on 16 vCPUs (AMD EPYC), summing to 2.7 min.", "Together these used 5.5 vCPU-hours.", "These runs were for 4 cuts of its faces together."]}}